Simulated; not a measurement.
{"formula": "NaYCr2O8", "space_group": "I-4m2", "property": "elastic stiffness", "method": {"name": "r²SCAN, from the stresses under strains of about 1% with the atoms relaxed, at 0 K", "program": "dft", "known_error": "In our tests of r²SCAN on semiconductors and insulators without moments, the bulk modulus was typically 6% from the measured one (167 crystals), and the shear modulus 4%, mostly too high (57)."}, "notes": ["The constants are the independent ones, in Voigt's notation, with x along a and y in the plane of a and b.", "The first three moduli are a polycrystal's, as Hill's means of Reuss's and Voigt's bounds, and they give the sound speeds and the Debye temperature. The hydrostatic bulk modulus is a single crystal's, in the limit of zero pressure. The minimum conductivity is Cahill's estimate of what vibrations alone would carry in the same solid fully disordered, at high temperature, and isn't the crystal's.", "An elastically stable crystal can still have unstable vibrations.", "The remaining notes are on the crystal's structure and ground state.", "The gap in r²SCAN is typically 20 to 30% too narrow, by our tests."], "caution": "Some of these results are doubtful; see the notes after them.", "values": {"bulk_modulus_GPa": 86.4, "shear_modulus_GPa": 33.9, "young_modulus_GPa": 90.0, "poisson_ratio": 0.33, "elastically_stable": true, "elastic_constants_GPa": {"C11": 158, "C12": 27.7, "C13": 51.3, "C33": 219, "C44": 33.8, "C66": 9.4}, "density_g_per_cm3": 3.61, "hydrostatic_bulk_modulus_GPa": 84.5, "bulk_modulus_bounds_GPa": [84.5, 88.3], "shear_modulus_bounds_GPa": [25.5, 42.3], "universal_anisotropy_index": 3.3, "bulk_over_shear_modulus": 2.55, "young_moduli_along_x_y_z_GPa": [144, 144, 191], "linear_compressibilities_along_x_y_z_per_TPa": [4.74, 4.74, 2.35], "longitudinal_sound_speed_km_per_s": 6.04, "transverse_sound_speed_km_per_s": 3.06, "mean_sound_speed_km_per_s": 3.43, "debye_temperature_K": 433, "minimum_lattice_thermal_conductivity_W_per_m_K": 1.2}, "structure": {"cell": {"a": 7.151, "c": 6.178}, "sites": [["Na", "2a", 0, 0, 0], ["Y", "2c", 0, 0.5, 0.25], ["Cr", "2b", 0, 0, 0.5], ["Cr", "2d", 0, 0.5, 0.75], ["O", "8i", 0.1859, 0, 0.655], ["O", "8i", 0.322, 0, 0.0827]], "relaxed_in": "r²SCAN", "starting_structure": "a calculated one from the Alexandria database"}, "ground_state": {"method": "r²SCAN", "program": "dft", "energy_above_hull_meV_per_atom": 0, "magnetic_order": "none"}, "notes_on_the_results": {"notes": ["The crystal is so anisotropic that its polycrystal's shear modulus, and what follows from that, is only a rough guide."]}, "run_times": {"this_property": ["r²SCAN relaxation in a fixed cell for the elastic constants, 3 runs (12 atoms, 5×5×5 k-mesh): from 15 s to 17 s (both of those: 5 steps) on 16 vCPUs (Intel Xeon), summing to 47 s.", "r²SCAN relaxation in a fixed cell for the elastic constants (12 atoms, 5×5×5 k-mesh, 3 steps): 27 s on 4 vCPUs (Intel Xeon).", "Together these used 14 vCPU-minutes."]}}